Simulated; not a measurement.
{"formula": "Ge2SbS3", "space_group": "P2_1/m", "property": "surface energy and work function", "of": {"face": "(0 0 1)", "terminations": ["Ge, with S at 0.95 Å beneath it as cut", "S, with Sb at 0.47 Å beneath it as cut"]}, "method": {"name": "r²SCAN+rVV10 on a slab", "program": "dft", "known_error": "In our r²SCAN tests, work functions were 0.2 eV too low on average and up to 0.7 (37 faces of 16 crystals), and five elements' mean surface energies within 21% of measurement; compounds' are untested."}, "notes": ["The surface stress is rough: in our test on one face of a metal, it went from 0.8 to 1.9 N/m with the mesh and the thickness.", "Layers, chains or molecules can stay where the learned potential left them, with forces under the limit, so the outer atoms' moves are unsure.", "The cut breaks no bond between nearest neighbours.", "The slab's two sides differ, so its energy and stress are their means, and any pair of numbers is in the order of the terminations.", "The slab is bare and stoichiometric. A learned potential (PET-OMat) chose its cut and starting positions, from which r²SCAN+rVV10 relaxed it, with its middle held. A reconstruction may have been missed, and no other thickness was tried.", "The values leave out spin–orbit coupling."], "structure": {"cell": {"a": 7.527, "b": 3.557, "c": 10.541, "beta": 89.38}, "sites": [["Ge", "2e", 0.0119, 0.25, 0.3651], ["Ge", "2e", 0.3509, 0.25, 0.0454], ["Sb", "2e", 0.2534, 0.25, 0.7843], ["S", "2e", 0.522, 0.25, 0.2599], ["S", "2e", 0.8292, 0.25, 0.8974], ["S", "2e", 0.8137, 0.25, 0.5449]], "relaxed_in": "r²SCAN+rVV10", "starting_structure": "a calculated one from the Alexandria database", "slab": {"atoms": 12, "thickness_A": 10.5, "surface_cell": {"a": 3.56, "b": 7.53, "gamma": 90.0}}}, "values": {"mean_surface_energy_J_per_m2": 0.24, "work_function_eV": [4.7, 4.75], "mean_tensile_surface_stress_averaged_over_directions_N_per_m": 0.1, "outer_atoms_move_out_from_slab_middle_A": [{"Ge": 0.05}, {"S": -0.08}]}, "ground_state": {"method": "r²SCAN+rVV10", "program": "dft", "energy_above_hull_meV_per_atom": 120, "magnetic_order": "none"}, "run_times": {"this_property": ["The learned potential PET-OMat, first guess at the structure, which DFT may not use (12 atoms): 15 s on 4 vCPUs (AMD EPYC).", "The learned potential PET-OMat, screening and relaxations of candidate slabs, 3 runs (at most 112 atoms): from 44 s (1 face) to 4.7 min (13 faces) on 16 vCPUs (AMD EPYC), summing to 6.4 min.", "r²SCAN+rVV10 relaxation in a fixed cell, 4 runs (cell with vacuum): from 32 s (12 atoms, 55 k-points, 5 steps) to 2.0 min (24 atoms, 44 k-points, 8 steps) on 16 vCPUs (Intel Xeon), summing to 4.5 min.", "r²SCAN+rVV10 single point, 7 runs: from 14 s (12 atoms, 864 k-points) to 64 s (24 atoms, 96 k-points, cell with vacuum) on 16 vCPUs, summing to 3.9 min.", "Together these used 3.9 vCPU-hours.", "These runs were for 4 cuts of its faces together."]}}